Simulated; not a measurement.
{"formula": "K2CeNp2S6", "space_group": "C2/m", "property": "effective masses", "method": {"name": "r²SCAN+rVV10 without spin–orbit coupling or phonons, as the bare bands' conductivity masses, averaged over each edge's carriers at 300 K", "program": "The DFT code and BoltzTraP2 26.3.1"}, "notes": ["A carrier's mass is the harmonic mean over directions.", "The distance to the next band is the least at one k-point, among the states within 0.1 eV of the edge.", "A density-of-states mass is that of one band with both spins which would hold as many carriers.", "The moments are held in their order, which a real crystal may have lost at 300 K. Another order, even of nearly the same energy, can halve or double a heavy mass.", "Values are capped at 50 mₑ. A heavier mass is only rough, and the interpolation's noise can make it far too light.", "In reality an actinide's 5f bands are much changed by spin–orbit coupling and by correlation, which are left out, so the figures for any edge that is made of them are only a rough guide.", "Coordinates of k are in the reciprocal axes of the conventional cell.", "The remaining notes are on the crystal's structure and ground state.", "r²SCAN leaves the 4f electron of trivalent Ce at the Fermi level, which can make an insulator a metal. A partly filled 4f shell has several states in r²SCAN, and a calculation can end in one that is up to 0.1 eV per atom above the lowest.", "A partly filled 5f shell has several states in r²SCAN, and a calculation can end in one that is up to 0.1 eV per atom above the lowest, with another gap and another ranking of the magnetic orders.", "The ground state's moments on neptunium are the spins alone, without the orbital moments that spin–orbit coupling brings. The real moments on neptunium, and their order, may be quite different, or they may vanish.", "r²SCAN puts the filled 5f levels of neptunium too high and the empty ones too low, so the real gap may be much wider than r²SCAN's.", "With spin–orbit coupling a gap in r²SCAN+rVV10 is usually too narrow, so it needn't be nearer the real one than the gap without.", "r²SCAN+rVV10 can choose the wrong magnetic order, or give one to a crystal that really has none."], "caution": "Some of these results are doubtful; see the notes after them.", "values": {"electron_mass_mₑ": 1.7, "electron_masses_by_direction_mₑ": {"along a": 1.1, "along b": 1.2, "normal to the ab plane": "over 50"}, "electron_density_of_states_mass_mₑ": 2.7, "effective_density_of_conduction_states_at_300_K_per_cm3": 1.1e+20, "conduction_bottom_at": "zone-boundary point k = (0, 1, 0.5)", "distance_to_the_next_conduction_band_of_its_spin_eV": 0.04, "distance_to_the_conduction_bottom_of_the_other_spin_eV": 0.77, "hole_mass_mₑ": 7.5, "hole_masses_by_direction_mₑ": {"along b": 4.9, "along a": 5.4, "normal to the ab plane": "over 50"}, "hole_density_of_states_mass_mₑ": 8.5, "effective_density_of_valence_states_at_300_K_per_cm3": 6.2e+20, "valence_top_at": "near k = (0, 0.66, 0)", "distance_to_the_next_valence_band_of_its_spin_eV": 0.0, "distance_to_the_valence_top_of_the_other_spin_eV": 1.72}, "structure": {"cell": {"a": 7.088, "b": 12.276, "c": 7.706, "beta": 107.75}, "sites": [["K", "4g", 0, 0.1671, 0], ["Ce", "2c", 0, 0, 0.5], ["Np", "4h", 0, 0.3345, 0.5], ["S", "4i", 0.2639, 0, 0.299], ["S", "8j", 0.2316, 0.1683, 0.6997]], "relaxed_in": "r²SCAN+rVV10", "starting_structure": "a calculated one from the Alexandria database"}, "ground_state": {"method": "r²SCAN+rVV10", "program": "dft", "energy_above_hull_meV_per_atom": 38, "magnetic_order": "ferromagnetic", "kind_of_order_is_decided_in_this_method": false}, "notes_on_the_results": {"notes": ["Spin–orbit coupling, which is left out, takes much of r²SCAN+rVV10's gap, so the real masses may be far from these, and even several times lighter.", "Electrons, whose edge lies at the zone-boundary point k = (0, 1, 0.5): 1.10 mₑ along a, 1.19 along b and 180 normal to the ab plane, with a harmonic mean of 1.71. Their density-of-states mass, that of one band with both spins which would hold as many carriers as all their valleys do, is 2.71 mₑ. At the edge's own wavevector, the next band of its spin lies 0.23 eV higher. Among the states within 0.1 eV of the edge, that vertical distance falls to about 0.04 eV. The other spin's edge lies about 0.77 eV higher.", "Holes, whose edge lies at a point near k = (0, 0.66, 0): 4.86 mₑ along b, 5.37 along a and 130 normal to the ab plane, with a harmonic mean of 7.51. Their density-of-states mass, that of one band with both spins which would hold as many carriers as all their valleys do, is 8.53 mₑ. At the edge's own wavevector, the next band of its spin lies 0.11 eV lower. Among the states within 0.1 eV of the edge, that vertical distance falls to zero. The other spin's edge lies about 1.72 eV lower.", "HSE06 leaves no gap, so the real crystal may be a semimetal without these band edges.", "The conduction band may be cerium's 4f, which r²SCAN misplaces.", "The remaining notes are on the crystal's structure and ground state.", "The magnetic order is undecided, since the lowest states are too close to rank with confidence."], "on_the_method": {"known_error": "We have no test on magnets or on bands as narrow as its holes', whose masses depend strongly on the functional, and whose real carriers often hop as small polarons."}}, "run_times": {"this_property": ["r²SCAN+rVV10 single point with band energies, 7 runs (11 atoms, 162 k-points, spin-polarised): from 80 s (bands at 297 k-points) to 3.1 min (bands at 75 k-points) on 16 vCPUs, summing to 16 min.", "BoltzTraP2, band interpolation and Boltzmann transport (11 atoms, 10 bands, 655 irreducible k-points): 25 s on 4 vCPUs (AMD EPYC).", "Together these used 4.4 vCPU-hours."]}}